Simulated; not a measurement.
{"material": "bilayer Mg₃Si₂O₅(OH)₄ (group 185)", "family": "bilayers of layered halides, oxides and other crystals", "design": {"layer": "Mg3Si2O5(OH)4 (group 185)"}, "joint": "bilayer Mg₃Si₂O₅(OH)₄ (group 185)", "method": "Two layers in vacuum, at 0 K, with their atoms and lattice relaxed in r²SCAN+rVV10 (PAW, 500 eV, and 700 eV for the lattice). They are also pressed up to 1.2 Å closer and relaxed again, and the lower minimum is kept. Stiffnesses are those between the layers' centres of mass, with each plane of atoms free to move as a whole, and that for shear is the mean of two directions. The parted layers keep the joint's lattice. Where a crystal has two unlike gaps that alternate, only one is calculated. What is given for one layer is the bottom one's, and the top one may differ. A gap under 0.05 eV is given as 0. None is given unless r²SCAN+rVV10's runs agree in each atom's moment and in the direct gap at the zone's centre, and HSE06 keeps the atoms' spins. Nothing outside screens the layers' dipole, so a thick crystal's joint may differ. No other stacking, magnetic order or charge-density wave is sought. The band gaps weren't checked against measurements.", "check_against_measurements": {"summary": "The gap was compared with those of 43 bulk crystals (Crystallography Open Database), 36 of them with halogens outermost. On the 40 that gave a value it was 0.02 Å too wide on average, and 0.11 Å off in a change between two of them, against 1.0 Å for predicting none. Only three had gaps under 2 Å, which came out about 0.16 Å too narrow, and without them the error is 0.09 Å against 0.46. All but one had at most 8 atoms in a layer's cell, as only half of the list does. The comparison leaves out hydroxides, which are unchecked, and five layers with pnictogens outermost that had been compared earlier, one of which was 1.1 Å wider than its bulk crystal. The stiffnesses were compared with 13 crystals' each, nearly all from a bulk crystal's elastic constants or vibrations, which needn't be a bilayer's. A change in the shear stiffness was off by a factor of 2.3, against 2.7 for predicting none, and one in the normal stiffness by a factor of 2.6, which is no better than predicting none. Without that same pnictogen the factors are 1.5 and 1.9. The work of separation is unchecked.", "properties": {"gap between the layers": {"bar": "met", "least_change_taken_as_resolved": "0.35 Å"}}, "failed": {"normal stiffness": "an error in a change of 0.96 in the logarithm, against a bar of 0.25 and 0.88 for predicting no change"}}, "caution": "Some of these results are doubtful; see the notes after them.", "start": "The layers began as they lie in a measured crystal, of space group 185 (the Crystallography Open Database's entry 9004511; Guggenheim and Zhan, The Canadian Mineralogist 36, 1587, 1998). Their gap began at 2.02 Å. Once relaxed, they were pressed 1.2 Å closer and relaxed again, which led to the same energy, within 0.002 J/m².", "spins": "The calculation has no spin polarisation.", "k_mesh": [12, 12], "values": {"normal_stiffness_GPa_per_nm": 74.3, "breathing_mode_per_cm": 47.2, "breathing_mode_share_of_rigid_motion": 1.0, "shear_stiffness_GPa_per_nm": 6.8, "shear_modes_per_cm": [14.2, 14.2], "gap_between_outermost_nuclei_angstrom": 2.134, "nearest_atoms": "O–H", "nearest_distance_angstrom": 2.28, "work_of_separation_J_per_m2": 0.223, "rigid_pull_angstrom_and_J_per_m2": [[-0.3615, 0.0892], [-0.1815, 0.017], [-0.0015, 0.0], [0.1785, 0.0097], [0.3585, 0.0305], [0.5385, 0.0545], [0.7185, 0.0778], [0.8985, 0.0986], [1.0785, 0.1165]], "one_layer_as_it_lies_in_the_joint": {"method": "HSE06 without spin–orbit coupling", "band_gap_eV": 4.77}, "bilayer": {"method": "HSE06 without spin–orbit coupling", "band_gap_eV": 0.62}}, "structure_before_relaxing": {"lattice_angstrom": [[5.317, 0.0, 0.0], [-2.6585, 4.6047, 0.0], [0.0, 0.0, 27.0]], "symbols": ["Mg", "O", "O", "Si", "Mg", "O", "Mg", "O", "O", "H", "Si", "O", "H", "H", "O", "O", "O", "H", "Mg", "O", "O", "O", "Mg", "Si", "Si", "Mg", "H", "O", "O", "O", "H", "H", "O", "O", "O", "H"], "positions_angstrom": [[-0.884, 1.532, 9.149], [0.886, 1.535, 8.173], [0.0, 0.0, 10.248], [2.658, 1.535, 11.93], [1.769, 0.0, 9.149], [2.658, 1.535, 10.341], [1.774, 3.073, 9.149], [-1.772, 3.07, 8.173], [3.545, 0.0, 8.173], [-1.654, 2.864, 7.236], [0.0, 3.07, 11.93], [0.0, 3.07, 10.341], [1.005, 1.741, 7.236], [0.0, 0.0, 11.296], [1.353, 2.344, 12.489], [-1.305, 2.261, 12.489], [2.611, 0.0, 12.489], [3.307, 0.0, 7.236], [3.548, 0.0, 16.425], [0.0, 0.0, 17.523], [2.658, 1.535, 17.616], [0.0, 3.07, 17.616], [0.884, 1.532, 16.425], [0.0, 3.07, 19.205], [2.658, 1.535, 19.205], [-1.774, 3.073, 16.425], [2.01, 0.0, 14.511], [1.772, 3.07, 15.448], [-0.886, 1.535, 15.448], [1.772, 0.0, 15.448], [0.0, 0.0, 18.571], [1.654, 2.864, 14.511], [-1.353, 2.344, 19.764], [2.706, 0.0, 19.764], [1.305, 2.261, 19.764], [-1.005, 1.741, 14.511]], "layer": [0, 0, 0, 0, 0, 0, 0, 0, 0, 0, 0, 0, 0, 0, 0, 0, 0, 0, 1, 1, 1, 1, 1, 1, 1, 1, 1, 1, 1, 1, 1, 1, 1, 1, 1, 1]}, "structure": {"lattice_angstrom": [[5.314, 0.0, 0.0], [-2.657, 4.6021, 0.0], [0.0, 0.0, 27.0]], "symbols": ["Mg", "O", "O", "Si", "Mg", "O", "Mg", "O", "O", "H", "Si", "O", "H", "H", "O", "O", "O", "H", "Mg", "O", "O", "O", "Mg", "Si", "Si", "Mg", "H", "O", "O", "O", "H", "H", "O", "O", "O", "H"], "positions_angstrom": [[-0.886, 1.534, 9.171], [0.886, 1.534, 8.133], [0.0, 0.0, 10.228], [2.657, 1.534, 11.885], [1.771, 0.0, 9.171], [2.657, 1.534, 10.264], [1.771, 3.068, 9.171], [-1.771, 3.068, 8.133], [3.542, 0.0, 8.133], [-1.768, 3.062, 7.178], [0.0, 3.068, 11.885], [0.0, 3.068, 10.264], [0.889, 1.541, 7.178], [0.0, 0.0, 11.189], [1.357, 2.35, 12.426], [-1.3, 2.252, 12.426], [2.6, 0.0, 12.426], [3.535, 0.0, 7.178], [3.543, 0.0, 16.553], [0.0, 0.0, 17.607], [2.657, 1.534, 17.646], [0.0, 3.068, 17.646], [0.886, 1.534, 16.553], [0.0, 3.068, 19.268], [2.657, 1.534, 19.268], [-1.771, 3.068, 16.553], [1.796, 0.0, 14.559], [1.772, 3.069, 15.514], [-0.885, 1.533, 15.514], [1.771, 0.0, 15.514], [0.0, 0.0, 18.567], [1.759, 3.047, 14.56], [-1.343, 2.327, 19.812], [2.687, 0.0, 19.812], [1.314, 2.275, 19.812], [-0.898, 1.555, 14.559]], "layer": [0, 0, 0, 0, 0, 0, 0, 0, 0, 0, 0, 0, 0, 0, 0, 0, 0, 0, 1, 1, 1, 1, 1, 1, 1, 1, 1, 1, 1, 1, 1, 1, 1, 1, 1, 1]}, "notes_on_the_results": {"warnings": ["The layers are polar. In r²SCAN+rVV10 their own field steps the vacuum level by 3.79 eV across one layer, and by 7.67 eV across the bilayer. Such a field shifts the levels on one side against those on the other, and so can narrow a band gap far below that of a thick crystal.", "In r²SCAN+rVV10, with no spin–orbit coupling, the bilayer has a gap of only 0.06 eV. With 0.1 eV of smearing some electrons can then cross from one layer to the other. The joint's energies include that, which depends on the functional's gap."]}, "run_times": ["r²SCAN+rVV10 relaxation of the lattice in the DFT code, 2 runs (36 atoms): 254 to 496 s each on 16 vCPUs (AMD EPYC).", "r²SCAN+rVV10 relaxation, with the dipole correction (36 atoms): 170 s on 16 vCPUs (Intel Xeon).", "r²SCAN+rVV10 relaxation, with the dipole correction, 2 runs (18 atoms): 33 to 67 s each on 8 vCPUs (AMD EPYC).", "r²SCAN+rVV10 single points, with the dipole correction, 22 runs (36 atoms): 57 to 692 s each on 16 vCPUs (AMD EPYC, Intel Xeon).", "r²SCAN+rVV10 and HSE06 band edges (18 atoms): 20 s on 32 vCPUs (Intel Xeon).", "r²SCAN+rVV10 and HSE06 band edges (36 atoms): 102 s on 60 vCPUs (Intel Xeon)."]}